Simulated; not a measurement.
{"formula": "V12IrSn3", "space_group": "Pmmm", "property": "altermagnetism and spin splitting", "method": {"name": "r²SCAN", "program": "dft", "known_error": "Its classing of a given order agreed with a second analysis for all 137 antiferromagnets in our tests, so it is as sure as the calculated order and structure."}, "notes": ["In the calculated order, spins are opposed in all of the V3–V3 pairs at 2.25 Å and in none of the V5–V5 pairs at 2.39 Å. An element's sites are numbered as they come in the structure. The real crystal's pattern can be another.", "The values leave out spin–orbit coupling.", "The remaining notes are on the crystal's structure and ground state.", "r²SCAN can give a metal moments that are too large, or that the real one lacks, and can choose the wrong order."], "caution": "The crystal's structure or ground state is in some doubt; see the notes after the results.", "structure": {"cell": {"a": 4.912, "b": 4.908, "c": 9.835}, "sites": [["V", "2m", 0, 0.2605, 0], ["V", "2n", 0, 0.248, 0.5], ["V", "2s", 0.5, 0, 0.1146], ["V", "2s", 0.5, 0, 0.3692], ["V", "4x", 0.2566, 0.5, 0.2395], ["Ir", "1f", 0.5, 0.5, 0], ["Sn", "1h", 0.5, 0.5, 0.5], ["Sn", "2q", 0, 0, 0.2487]], "relaxed_in": "r²SCAN", "starting_structure": "a calculated one from the Alexandria database"}, "values": {"is_altermagnet": false, "largest_spin_moment_within_a_sphere_μB": 1.19}, "ground_state": {"method": "r²SCAN", "program": "dft", "energy_above_hull_meV_per_atom": 40, "magnetic_order": "antiferromagnetic"}, "notes_on_the_results": {"notes": ["It isn't an altermagnet, since a translation takes one spin's atoms to the other's, which makes the two spins' bands the same at every k-point. None of the orders that were searched is one.", "The remaining notes are on the crystal's structure and ground state.", "In its magnetic order, a distortion shifts atoms by up to 0.01 Å, which is averaged out in the structure that is given."]}}